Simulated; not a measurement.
{"formula": "CaPd(PO4)2", "space_group": "P-3", "property": "relaxed structure and formation energy", "method": {"name": "r²SCAN", "program": "dft", "known_error": "On oxides and halides in our tests, it missed measured formation enthalpies by 0.07 eV per atom and volumes by 1% on average. Its competing phases and elements may have used any of our builds. Put on one zero, their energies agreed within 0.13 meV per atom in nine of ten, but about one magnetic run in fifty ended in another state."}, "notes": ["A learned potential took the relaxation's first steps, and DFT finished it. No distortion of lower symmetry was looked for, except any that an order of spins or orbitals brings, so the crystal may be unstable against one.", "The hull is built from a list of measured and predicted phases of these elements, in the same method. Most of those were relaxed by a learned potential and then loosely by DFT, which in a few left the potential's cell as it was.", "In our tests the cohesive energies of 22 transition metals missed by 0.4 eV per atom on average, and a compound carries its elements' errors in proportion.", "A label such as O1 counts that element's sites, in the structure's order.", "Our list of phases has no other structure of this formula, so none was compared.", "In our tests on compounds of Rh, Ir, Pd, Pt or Au with oxygen or a halogen, the gap in r²SCAN was typically 30 to 50% narrower than HSE06's, which may itself be too wide."], "structure": {"cell": {"a": 4.72, "c": 7.123}, "sites": [["Ca", "1a", 0, 0, 0], ["Pd", "1b", 0, 0, 0.5], ["P", "2d", "1/3", "2/3", 0.2569], ["O", "2d", "1/3", "2/3", 0.045], ["O", "6g", 0.0369, 0.3376, 0.3212]], "relaxed_in": "r²SCAN", "before_relaxation": {"source": "a calculated one from the Alexandria database", "space_group": "P-3", "cell": {"a": 4.809, "c": 7.228}, "sites": [["Ca", "1a", 0, 0, 0], ["Pd", "1b", 0, 0, 0.5], ["P", "2d", "1/3", "2/3", 0.2568], ["O", "2d", "1/3", "2/3", 0.0457], ["O", "6g", 0.0423, 0.3378, 0.3186]]}}, "values": {"formation_energy_eV_per_atom": -2.093, "energy_above_hull_meV_per_atom": 61, "cohesive_energy_eV_per_atom": 5.07, "band_gap_eV": 2.05, "gap_is_direct": false, "least_direct_gap_eV": 2.2, "density_g_per_cm3": 4.07, "volume_Å3_per_atom": 11.45, "magnetic_order": "none", "dimensions_of_bonding": 3, "is_polar": false, "nearest_neighbours_Å": {"P–O": 1.51, "Pd–O": 1.98, "Ca–O": 2.74}, "neighbours": {"Ca": "12 O at 2.74 Å [CaO₁₂ cuboctahedron]", "Pd": "6 O at 1.98 Å [PdO₆ octahedron, angles 83 to 97°]", "P": "4 O (1 at 1.51 and 3 at 1.55 Å)", "O1": "1 P at 1.51 Å and 3 Ca at 2.74 Å", "O2": "1 P at 1.55 Å, 1 Pd at 1.98 Å (P–O–Pd 132°) and 1 Ca at 2.74 Å"}, "shortest_distances_of_other_pairs_Å": {"Ca–Pd": 3.56}, "lowest_mixture_of_other_formulas": [{"formula": "CaPdP2O7", "space_group": "Imma", "share_of_atoms": 0.917, "formation_energy_eV_per_atom": -2.347, "structure_is_from": "the Materials Project"}, {"formula": "O2", "space_group": "C2/m", "share_of_atoms": 0.083, "formation_energy_eV_per_atom": -0.028, "structure_is_from": "the Materials Project"}], "energy_above_that_mixture_meV_per_atom": 61}, "notes_on_the_results": {"notes": ["Through its 12 O, Ca shares faces with 2 Pd, and edges with 6 Ca and 6 P. Through its 6 O, Pd shares faces with 2 Ca, and corners with 6 P. Through its 4 O, P shares edges with 3 Ca, and corners with 3 Pd.", "The formation energy is relative to fcc Ca, fcc Pd (ferromagnetic in r²SCAN, unlike the real metal; the moments lower that metal by about 10 meV per Pd atom), black P (measured enthalpies usually start from red P or else from white P, which lies higher) and O₂ molecules.", "No moments survive from a start with parallel spins.", "The band gap is indirect, from a point near k = (0.33, 0.33, 0.47) to a point near k = (0.18, 0.09, 0.38). The least direct gap lies at a point near k = (0.27, 0.3, 0.32). Here k is in the reciprocal axes of the conventional cell."]}, "run_times": {"relaxation_and_ground_state": ["The learned potential PET-MAD, first guess at the structure, which DFT may not use (12 atoms): 21 s on 4 vCPUs (AMD EPYC).", "r²SCAN single point, 2 runs (12 atoms): 10 s (81 k-points, spin-polarised) and 14 s (384 k-points) on 4 vCPUs (AMD EPYC).", "r²SCAN relaxation (12 atoms, 81 k-points, 6 steps): 12 s on 4 vCPUs (AMD EPYC).", "r²SCAN single point with band energies, 3 runs (12 atoms, 81 k-points): from 10 s (bands at 45 k-points) to 13 s (bands at 90 k-points) on 4 vCPUs (AMD EPYC), summing to 34 s.", "Together these used 6.1 vCPU-minutes."]}}